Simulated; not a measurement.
{"formula": "Sc2PdPtSb2", "space_group": "Pm", "property": "relaxed structure and formation energy", "method": {"name": "r²SCAN", "program": "our DFT code", "known_error": "On compounds other than oxides and halides in our tests, it missed measured formation enthalpies by 0.06 eV per atom and volumes by 1.6% on average. Its competing phases and elements may have used any of our builds. Put on one zero, their energies agreed within 0.13 meV per atom in nine of ten, but about one magnetic run in fifty ended in another state."}, "notes": ["A learned potential took the relaxation's first steps, and DFT finished it. No distortion of lower symmetry was looked for, except any that an order of spins or orbitals brings, so the crystal may be unstable against one.", "The values with spin–orbit coupling rest on a further run, with no atom moved. All the others leave it out. In our tests on six compounds, our DFT code and VASP differed by 0.01 eV per atom on average in the coupling's effect on the formation energy.", "The hull is built from a list of measured and predicted phases of these elements, in the same method. Most of those were relaxed by a learned potential and then loosely by DFT, which in a few left the potential's cell as it was.", "In our tests the cohesive energies of 22 transition metals missed by 0.4 eV per atom on average, and a compound carries its elements' errors in proportion.", "A label such as Sc1 counts that element's sites, in the structure's order.", "Our list of phases has no other structure of this formula, so none was compared.", "With spin–orbit coupling a gap in r²SCAN is usually too narrow, so it needn't be nearer the real one than the gap without."], "caution": "Some of these results are doubtful; see the notes after them.", "values": {"formation_energy_eV_per_atom": -1.222, "energy_above_hull_meV_per_atom": 2, "cohesive_energy_eV_per_atom": 5.04, "band_gap_eV": 0.42, "gap_is_direct": false, "least_direct_gap_eV": 0.5, "density_g_per_cm3": 8.25, "volume_Å3_per_atom": 21.31, "magnetic_order": "none", "formation_energy_with_spin_orbit_eV_per_atom": -1.212, "band_gap_with_spin_orbit_eV": 0.31, "least_direct_gap_with_spin_orbit_eV": 0.39, "dimensions_of_bonding": 3, "is_polar": true, "nearest_neighbours_Å": {"Pd–Sb": 2.73, "Pt–Sb": 2.74, "Sc–Pd": 2.74, "Sc–Pt": 2.74}, "neighbours": {"Sc1, Sc2 and Sc7": "3 Pt at 2.74 to 2.76 Å, 1 Pd at 2.75 Å and 6 Sb at 3.17 to 3.18 Å", "Sc3, Sc5 and Sc8": "2 Pt at 2.74 to 2.75 Å, 2 Pd at 2.75 to 2.76 Å and 6 Sb at 3.17 to 3.18 Å", "Sc4": "4 Pd (2 at 2.74 and 2 at 2.75 Å) and 6 Sb (1 at 3.16 and 5 at 3.17 Å)", "Sc6": "3 Pd (1 at 2.74 and 2 at 2.75 Å), 1 Pt at 2.75 Å and 6 Sb (3 at 3.17 and 3 at 3.18 Å)", "Pd1, Pd2, Pd3 and Pd4": "4 Sb at 2.73 to 2.75 Å and 4 Sc at 2.74 to 2.76 Å", "Pt1, Pt2, Pt3 and Pt4": "4 Sb at 2.74 to 2.77 Å and 4 Sc at 2.74 to 2.76 Å", "Sb1, Sb4 and Sb6": "2 Pd at 2.73 to 2.74 Å, 2 Pt at 2.75 to 2.76 Å and 6 Sc at 3.17 to 3.18 Å", "Sb2, Sb7 and Sb8": "3 Pd at 2.74 to 2.75 Å, 1 Pt at 2.76 to 2.77 Å and 6 Sc at 3.16 to 3.18 Å", "Sb3": "1 Pd at 2.74 Å, 3 Pt at 2.75 Å and 6 Sc (2 at 3.17 and 4 at 3.18 Å)", "Sb5": "4 Pt at 2.74 Å and 6 Sc (1 at 3.17 and 5 at 3.18 Å)"}, "lowest_mixture_of_other_formulas": [{"formula": "ScPdSb", "space_group": "F-43m", "share_of_atoms": 0.5, "formation_energy_eV_per_atom": -1.141, "structure_is_from": "the Materials Project"}, {"formula": "ScPtSb", "space_group": "F-43m", "share_of_atoms": 0.5, "formation_energy_eV_per_atom": -1.306, "structure_is_from": "the Materials Project"}], "energy_above_that_mixture_meV_per_atom": 2}, "structure": {"cell": {"a": 7.774, "b": 4.488, "c": 14.884, "beta": 100.02}, "sites": [["Sc", "1a", 0, 0, 0], ["Sc", "1a", 0.2497, 0, 0.749], ["Sc", "1a", 0.4991, 0, 0.4991], ["Sc", "1a", 0.7493, 0, 0.2492], ["Sc", "1b", 0.001, 0.5, 0.5], ["Sc", "1b", 0.2508, 0.5, 0.2495], ["Sc", "1b", 0.5007, 0.5, 1], ["Sc", "1b", 0.7507, 0.5, 0.7496], ["Pd", "1a", 0.0627, 0, 0.1878], ["Pd", "1a", 0.5629, 0, 0.6871], ["Pd", "1a", 0.8131, 0, 0.4369], ["Pd", "1b", 0.5629, 0.5, 0.1873], ["Pt", "1a", 0.3118, 0, 0.9362], ["Pt", "1b", 0.0626, 0.5, 0.6877], ["Pt", "1b", 0.3118, 0.5, 0.4368], ["Pt", "1b", 0.8131, 0.5, 0.9364], ["Sb", "1a", 0.1239, 0, 0.3742], ["Sb", "1a", 0.3751, 0, 0.125], ["Sb", "1a", 0.6248, 0, 0.8742], ["Sb", "1a", 0.874, 0, 0.624], ["Sb", "1b", 0.1256, 0.5, 0.8748], ["Sb", "1b", 0.3763, 0.5, 0.6248], ["Sb", "1b", 0.6262, 0.5, 0.3745], ["Sb", "1b", 0.8755, 0.5, 0.1252]], "relaxed_in": "r²SCAN", "before_relaxation": {"source": "a calculated one from the Open Quantum Materials Database", "space_group": "Pm", "cell": {"a": 7.813, "b": 4.511, "c": 14.958, "beta": 100.01}, "sites": [["Sc", "1a", 0, 0, 0], ["Sc", "1a", 0.2494, 0, 0.7492], ["Sc", "1a", 0.499, 0, 0.4992], ["Sc", "1a", 0.7495, 0, 0.2494], ["Sc", "1b", 0.0013, 0.5, 0.5002], ["Sc", "1b", 0.2508, 0.5, 0.2498], ["Sc", "1b", 0.5006, 0.5, 1], ["Sc", "1b", 0.7509, 0.5, 0.7498], ["Pd", "1a", 0.0628, 0, 0.1879], ["Pd", "1a", 0.563, 0, 0.6873], ["Pd", "1a", 0.8133, 0, 0.4371], ["Pd", "1b", 0.563, 0.5, 0.1875], ["Pt", "1a", 0.3119, 0, 0.9365], ["Pt", "1b", 0.0627, 0.5, 0.6878], ["Pt", "1b", 0.312, 0.5, 0.437], ["Pt", "1b", 0.8131, 0.5, 0.9366], ["Sb", "1a", 0.1239, 0, 0.3742], ["Sb", "1a", 0.3753, 0, 0.1252], ["Sb", "1a", 0.6248, 0, 0.8743], ["Sb", "1a", 0.8739, 0, 0.6242], ["Sb", "1b", 0.1256, 0.5, 0.8749], ["Sb", "1b", 0.3765, 0.5, 0.625], ["Sb", "1b", 0.6264, 0.5, 0.3746], ["Sb", "1b", 0.8756, 0.5, 0.1254]]}}, "notes_on_the_results": {"notes": ["With a gap as narrow as this crystal's, r²SCAN can put the wrong valley lowest, as it does in Ge.", "The formation energy is relative to hcp Sc (ferromagnetic in r²SCAN, unlike the real metal; the moments lower that metal by about 40 meV per Sc atom), fcc Pd (ferromagnetic in r²SCAN, unlike the real metal; the moments lower that metal by about 10 meV per Pd atom), fcc Pt and rhombohedral Sb.", "The relaxed crystal is itself among the listed phases, one from OQMD.", "No moments survive from a start with parallel spins.", "The band gap is indirect, from Γ to the zone-boundary point k = (0.5, 0.5, −0.5). The least direct gap lies at Γ. Here k is in the reciprocal axes of the conventional cell.", "Spin–orbit coupling changes the gap by at most a third, and on average narrows the direct gaps by under a third of the least one, so the bands are taken not to be inverted by it. Its band edges weren't searched for again with spin–orbit coupling, so its gap with that may be too wide.", "Without spin–orbit coupling, a narrow gap in r²SCAN of a compound of Sb, Te, Hg or Tl can be too wide as well as too narrow."]}, "run_times": {"relaxation_and_ground_state": ["The learned potential PET-MAD, first guess at the structure, which DFT may not use (24 atoms): 11 s on 4 vCPUs (AMD EPYC).", "Our DFT code, r²SCAN single point, 2 runs (24 atoms): 39 s (30 k-points) and 62 s (18 k-points, spin-polarised) on 4 vCPUs (AMD EPYC).", "Our DFT code, r²SCAN single point, 2 runs (24 atoms): 27 s (84 k-points) and 31 s (96 k-points) on 16 vCPUs (AMD EPYC).", "Our DFT code, r²SCAN relaxation (24 atoms, 40 k-points, 4 steps): 29 s on 16 vCPUs (AMD EPYC).", "Our DFT code, r²SCAN single point with band energies, 2 runs (24 atoms, 60 k-points): 24 s (bands at 21 k-points) and 62 s (bands at 92 k-points) on 16 vCPUs (AMD EPYC).", "Our DFT code, r²SCAN+SOC single point with band energies (24 atoms, 30 k-points, bands at 12 k-points): 69 s on 16 vCPUs (AMD EPYC).", "Together these used 72 vCPU-minutes."]}}